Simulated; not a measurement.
{"formula": "Ga4As3P", "space_group": "P-43m", "property": "point defect", "of": {"defect": "As on P's site"}, "method": {"name": "HSE06 supercell at one k-point, with the atoms held where r²SCAN left them after a search in PBEsol, and corrected for its size", "program": "VASP 6.6.1, with our DFT code for the band gap and the permittivities, and pydefect 0.10.1 for the correction", "known_error": "This sort of defect wasn't checked systematically, but donors' levels deeper than 0.1 eV were 0.3 eV from measured ones on average, and anion vacancies' 0.5 eV."}, "notes": ["Charges from +2 to −2 were calculated, in a supercell of 48 atoms whose images lie 9.7 Å apart. There, at one mean-value k-point, away from Γ, VASP relaxed twelve defect structures with PBEsol, and then, with r²SCAN, the best at each charge that the defect held. A relaxation stops, often at its first step in the second functional, once it is predicted to gain under 4 meV more in the first or 8 meV in the second, and that gain is counted. One that runs out of steps may have up to 50 meV left. The size correction (after Kumagai and Oba) uses a static permittivity of 12.9.", "VASP then ran HSE06 on one of the defect's structures and on the perfect cell, with the atoms held. Those are the states that were stable in r²SCAN or might become so, and the hybrid hasn't tested any other charge. The valence-band top is the perfect cell's highest level, moved by r²SCAN's step from its k-point to the true top, and the gap of 1.7 eV is HSE06's by our DFT code.", "An electron that might trap itself beside it wasn't sought. Only the nearest neighbours are listed, so longer bonds may be left out.", "The remaining notes are on the crystal's structure and ground state.", "The gap in r²SCAN is typically 20 to 30% too narrow, by our tests."], "structure": {"cell": {"a": 5.611}, "sites": [["Ga", "4e", 0.2457, 0.2457, 0.2457], ["As", "3c", 0, 0.5, 0.5], ["P", "1a", 0, 0, 0]], "relaxed_in": "r²SCAN", "starting_structure": "an ordered model of a disordered alloy, made by putting other elements into a structure from the Materials Project or the Crystallography Open Database and relaxing it with the learned potential PET-OMat"}, "values": {"host_band_gap_eV": 1.67, "stable_charges": [0], "transition_levels": []}, "ground_state": {"method": "r²SCAN", "program": "our DFT code", "energy_above_hull_meV_per_atom": 5, "magnetic_order": "none"}, "notes_on_the_results": {"notes": ["The defect is neutral at every Fermi level, with no level found in the gap. No positive state was found to be stable in the gap. No negative state was found to be stable in the gap.", "Counting from the valence-band top, the study from r²SCAN's energies, in the same gap, has no level in the gap.", "At a charge of 0, it has 4 Ga at 2.45 Å, where P had 4 Ga at 2.39 Å."]}, "run_times": {"this_property": ["Our DFT code, r²SCAN single point (8 atoms, 54 k-points): 6 s on 4 vCPUs (AMD EPYC).", "Our DFT code, HSE06 single point with band energies (8 atoms, 5×5×5 k-mesh, bands at 2 k-points): 35 s on 16 vCPUs (AMD EPYC).", "Our DFT code, r²SCAN single point with band energies (8 atoms, 5×5×5 k-mesh, bands at 4 k-points): 7 s on 4 vCPUs (AMD EPYC).", "Our DFT code, r²SCAN DFPT Γ-point phonons, permittivity and Born charges with their ground state (8 atoms, 128 k-points, 432-point k-mesh for the density and further k-points of its own for the field's response): 66 s on 16 vCPUs (AMD EPYC).", "pydefect, finite-size charge corrections, 11 runs: 2 s each on 4 vCPUs, summing to 22 s.", "Its runs, timed or not, include those on the perfect crystal, and the semilocal search for the defect's structures."]}}